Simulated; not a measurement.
{"formula": "PbZrO3", "space_group": "R-3c", "property": "orbital make-up of the electronic states", "method": {"name": "r²SCAN, with Löwdin's projections of the states", "program": "our DFT code", "known_error": "In our tests on 61 crystals, our DFT code and VASP agreed within 0.05 eV on a centre and 1 point on a share nine times in ten, but another choice of orbitals often changes a share by 10 to 60% of itself, and typically moves a centre by 0.1 eV, or by 0.3 for an early metal's d and 0.7 for a metal's p."}, "notes": ["Our DFT code projects the states on free atoms' orbitals, made orthogonal by Löwdin's method, and our own script averages over energy, so counts and shares are approximate.", "A shell's centre is the mean energy of the middle 80% of its filled states, over all its element's atoms, and its marks are the means around their 10% and 90% points. Its count includes its share of the bonds, so a formally empty shell has one too.", "What a shell has below the lowest energy that is counted, as in the 2s bands of N, O and F, is left out, so its count can be short.", "Energies are from the valence-band top, and states are counted down to −12 eV, or −17 for Pb 6s. A shell may have gaps between its marks, so its centre is a mean and needn't be a level. Weight in a distant band can pull a mark far out, and the centre too.", "The shares of the highest filled and the lowest empty state are means over any states that are degenerate with them. Those within 0.3 eV can differ, since a flatter band nearby can outweigh that state.", "The rest of the states lies in shells that aren't named, such as most elements' outer s, or in no orbital, as between the atoms. Most metals' empty p shells aren't projected on, so their neighbours' counts and shares take in part of that weight.", "These states are calculated without spin–orbit coupling, which would split Pb 6p.", "The remaining notes are on the crystal's structure and ground state.", "The gap in r²SCAN is typically 20 to 30% too narrow, by our tests.", "With spin–orbit coupling a gap in r²SCAN is usually too narrow, so it needn't be nearer the real one than the gap without."], "caution": "The crystal's structure or ground state is in some doubt; see the notes after the results.", "structure": {"cell": {"a": 5.864, "c": 14.259}, "sites": [["Pb", "6a", 0, 0, 0.25], ["Zr", "6b", 0, 0, 0], ["O", "18e", 0.4346, 0, 0.25]], "relaxed_in": "r²SCAN", "starting_structure": "a calculated one from the Open Quantum Materials Database"}, "values": {"filled_shells": {"Pb 6s": {"electrons_per_atom": 1.9, "centre_eV": -5.8, "lower_mark_eV": -7.4, "upper_mark_eV": -0.7}, "Pb 6p": {"electrons_per_atom": 0.9, "centre_eV": -3.19, "lower_mark_eV": -4.4, "upper_mark_eV": -1.6}, "Zr 4d": {"electrons_per_atom": 1.8, "centre_eV": -3.41, "lower_mark_eV": -5.5, "upper_mark_eV": -1.6}, "O 2p": {"electrons_per_atom": 4.9, "centre_eV": -2.3, "lower_mark_eV": -4.2, "upper_mark_eV": -0.8}}, "shares_within_0.3_eV_of_the_valence_band_top_percent": {"O 2p": 77, "Pb 6s": 19, "Zr 4d": 1, "Pb 6p": 1, "the rest": 2}, "shares_within_0.3_eV_of_the_conduction_band_bottom_percent": {"Pb 6p": 64, "Zr 4d": 14, "O 2p": 8, "Pb 6s": 1, "the rest": 13}, "shares_of_the_highest_filled_state_percent": {"O 2p": 77, "Pb 6s": 22, "the rest": 2}, "shares_of_the_lowest_empty_state_percent": {"Pb 6p": 68, "O 2p": 8, "Zr 4d": 7, "the rest": 17}}, "ground_state": {"method": "r²SCAN", "program": "our DFT code", "energy_above_hull_meV_per_atom": 50, "magnetic_order": "none"}, "notes_on_the_results": {"notes": ["The remaining notes are on the crystal's structure and ground state.", "Another structure of this formula, a measured one (COD 2003071) in space group Pbam, lies 16 meV per atom below the crystal."]}, "run_times": {"this_property": ["Our DFT code, r²SCAN single point with density of states (10 atoms, 6×6×6 k-mesh, 12×12×12 k-mesh for the density of states): 8 s on 16 vCPUs (AMD EPYC)."]}}